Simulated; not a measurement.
{"formula": "YPt4Ga2Al", "space_group": "R-3m", "property": "relaxed structure and formation energy", "method": {"name": "r²SCAN", "program": "our DFT code", "known_error": "On alloys and other crystals with few anions or none in our tests, it missed measured formation enthalpies by 0.05 eV per atom and volumes by 1.5% on average. Its competing phases and elements may have used any of our builds. Put on one zero, their energies agreed within 0.13 meV per atom in nine of ten, but about one magnetic run in fifty ended in another state."}, "notes": ["A learned potential took the relaxation's first steps, and DFT finished it. No distortion of lower symmetry was looked for, except any that an order of spins or orbitals brings, so the crystal may be unstable against one.", "The values with spin–orbit coupling rest on a further run, with no atom moved. All the others leave it out. In our tests on six compounds, our DFT code and VASP differed by 0.01 eV per atom on average in the coupling's effect on the formation energy.", "The hull is built from a list of measured and predicted phases of these elements, in the same method. Most of those were relaxed by a learned potential and then loosely by DFT, which in a few left the potential's cell as it was.", "In our tests the cohesive energies of 22 transition metals missed by 0.4 eV per atom on average, and a compound carries its elements' errors in proportion.", "The states at the Fermi level are averaged over about 0.1 eV.", "A label such as Pt1 counts that element's sites, in the structure's order.", "The formation energy is relative to hcp Y (ferromagnetic in r²SCAN, unlike the real metal; the moments lower that metal by about 40 meV per Y atom), fcc Pt, α-Ga and fcc Al.", "Our list of phases has no other structure of this formula, so none was compared."], "structure": {"cell": {"a": 4.262, "c": 25.743}, "sites": [["Y", "3a", 0, 0, 0], ["Pt", "6c", 0, 0, 0.136], ["Pt", "6c", 0, 0, 0.4037], ["Ga", "6c", 0, 0, 0.2484], ["Al", "3b", 0, 0, 0.5]], "relaxed_in": "r²SCAN", "before_relaxation": {"source": "a calculated one from the Alexandria database", "space_group": "R-3m", "cell": {"a": 4.32, "c": 25.549}, "sites": [["Y", "3a", 0, 0, 0], ["Pt", "6c", 0, 0, 0.1355], ["Pt", "6c", 0, 0, 0.4025], ["Ga", "6c", 0, 0, 0.2494], ["Al", "3b", 0, 0, 0.5]]}}, "values": {"formation_energy_eV_per_atom": -0.996, "energy_above_hull_meV_per_atom": 52, "cohesive_energy_eV_per_atom": 5.51, "band_gap_eV": 0.0, "states_at_fermi_level_per_eV_per_atom": 0.22, "unenhanced_sommerfeld_coefficient_mJ_per_K2_per_mol_of_atoms": 0.51, "density_g_per_cm3": 12.74, "volume_Å3_per_atom": 16.88, "magnetic_order": "none", "formation_energy_with_spin_orbit_eV_per_atom": -0.966, "band_gap_with_spin_orbit_eV": 0.0, "states_at_fermi_level_with_spin_orbit_per_eV_per_atom": 0.22, "dimensions_of_bonding": 3, "is_polar": false, "nearest_neighbours_Å": {"Pt–Al": 2.48, "Pt–Ga": 2.49, "Y–Pt": 3.06}, "neighbours": {"Y": "8 Pt (6 at 3.06 and 2 at 3.50 Å) and 6 Ga at 3.29 Å", "Pt1": "3 Al at 2.58 Å, 4 Ga (3 at 2.79 and 1 at 2.89 Å), 6 Pt (3 at 2.93 and 3 at 2.99 Å) and 1 Y at 3.50 Å", "Pt2": "1 Al at 2.48 Å, 3 Ga at 2.49 Å, 3 Pt at 2.99 Å and 3 Y at 3.06 Å", "Ga": "7 Pt (3 at 2.49, 3 at 2.79 and 1 at 2.89 Å), 3 Al at 3.24 Å and 3 Y at 3.29 Å", "Al": "8 Pt (2 at 2.48 and 6 at 2.58 Å) [cube]"}, "lowest_mixture_of_other_formulas": [{"formula": "YPt3Ga2", "space_group": "P6_3/mmc", "share_of_atoms": 0.75, "formation_energy_eV_per_atom": -1.028, "structure_is_from": "Alexandria"}, {"formula": "PtAl", "space_group": "P2_13", "share_of_atoms": 0.25, "formation_energy_eV_per_atom": -1.11, "structure_is_from": "the Materials Project"}], "energy_above_that_mixture_meV_per_atom": 52}, "notes_on_the_results": {"notes": ["No lower state came from starting with parallel spins."]}, "run_times": {"relaxation_and_ground_state": ["The learned potential PET-MAD, first guess at the structure, which DFT may not use (8 atoms): 15 s on 4 vCPUs (AMD EPYC).", "Our DFT code, r²SCAN single point, 5 runs (8 atoms): from 7 s (256 k-points, light settings) to 15 s (722 k-points) on 4 vCPUs (AMD EPYC), summing to 53 s.", "Our DFT code, r²SCAN relaxation (8 atoms, 338 k-points, 5 steps): 8 s on 16 vCPUs (AMD EPYC).", "Our DFT code, r²SCAN single point with band energies (8 atoms, 392 k-points, bands at 180 k-points): 7 s on 16 vCPUs (AMD EPYC).", "Our DFT code, r²SCAN single point with density of states (8 atoms, 196 k-points, 1,568-point k-mesh for the density of states): 14 s on 4 vCPUs (AMD EPYC).", "Our DFT code, r²SCAN+SOC single point with density of states (8 atoms, 196 k-points, 1,568-point k-mesh for the density of states): 20 s on 16 vCPUs (AMD EPYC).", "Together these used 15 vCPU-minutes."]}}